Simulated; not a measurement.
{"material": "amorphous SiO₂/largely crystalline HfO₂ with an oxide layer of 75% Nd and 25% Mo", "family": "dipole layers between amorphous silica and largely crystalline hafnia", "design": {"dopant": "Nd", "codopant": "Mo", "share": 25}, "added_cations_1e14_per_cm2": {"Mo": 1.81, "Nd": 5.44}, "method": "Learned potentials made this structure. NEP89 quenched the two films, and PET-MAD relaxed them, and then, with every mass set to 25 u, melted the middle of the stack at 5000 K, held it at 3200 K for 4.5 ps, cooled it to 1400 K in 9 ps and then to 100 K, and relaxed it. r²SCAN in our DFT code at 500 eV (PAW, Γ point, dipole correction) then relaxed it for up to 12 steps, towards 0.12 eV/Å. Atoms tagged 0 stayed where the potentials put them, and those tagged 2 moved as one body. The undoped stacks' and crystalline oxides' values were calculated beforehand in our DFT code, with the same PAW files. A threshold shift is the vacuum step of a blank, which is the same stack with a layer of HfO₂, less this stack's. The learned potential is poor for open 4f shells, so it melted La in place of Nd, and only the DFT relaxation tells the two apart. There Nd is trivalent, with its 4f electrons held in the core, so their levels are left out of the gap.", "check_against_measurements": "This method missed its check: for six elements, differences between mean shifts were 0.32 V off, where 0.25 was allowed and predicting no change gives 0.44. That supports a large change's direction, and not its size. The other quantities are unchecked. No measured shift was compared for Mo. No measured shift was compared for Nd.", "limits": "There is no silicon channel, gate metal or fixed charge, and the layer was put at the interface by hand. The potentials have no explicit long-range electrostatics. PET-MAD's energies favour large dipoles more than r²SCAN's do, so it probably exaggerates differences between layers. The slab's free faces can set its gap. The melt's height is fixed by an assumed volume for each oxide, which the added thickness mostly repeats.", "note": "This is one small glass. Its step scatters from glass to glass by 0.6 to 1.2 V, depending on the layer, so only the mean of many is a prediction. A state's shares are as our DFT code divides it among the atoms, and another division would give other shares.", "caution": "Some of these results are doubtful; see the notes after them.", "zero_of_the_shifts": "The blank only adds HfO₂ to HfO₂, which should shift nothing, yet its vacuum step lies 0.26 ± 0.05 V from that of the stack with no layer, for an unknown cause. So the zero of these shifts is unsure by about that much, and those from the blank were mostly more negative than the measured ones.", "threshold_shift_of_all_cells_V": {"mean": -0.444, "standard_error": 0.076, "cells": 126, "mean_from_the_stack_with_no_layer": -0.181}, "r2SCAN": {"vacuum_step_hafnia_less_silica_eV": -1.866, "slab_gap_eV": 3.41, "highest_filled_state_shares": {"O": 0.95, "Si": 0.0, "Hf": 0.03, "Mo": 0.0, "Nd": 0.01}, "lowest_empty_state_shares": {"O": 0.42, "Si": 0.01, "Hf": 0.01, "Mo": 0.55, "Nd": 0.01}, "threshold_shift_V": 0.221, "largest_force_left_eV_per_angstrom": 0.356, "dopants": {"Mo": {"effective_coordination_number": 3.92, "oxygen_bond_angstrom": 1.765, "share_of_its_oxygens_on_Si": 0.12, "share_of_its_oxygens_on_Hf": 0.12}, "Nd": {"effective_coordination_number": 5.41, "oxygen_bond_angstrom": 2.387, "share_of_its_oxygens_on_Si": 0.39, "share_of_its_oxygens_on_Hf": 0.43}}, "Si_O_Si_bridges": 43, "oxygens_on_one_Si": 10, "O_O_bonds": 0}, "structure_from_the_learned_potentials": {"cell_angstrom": [10.5, 10.5, 30.0], "elements": "O O O O O O Si Si Si O O O Si O Si Si Si Si O O O O O Si O O O Si O O Si O O O Si O O O Si O O Si O O O O O Si Si O Si O O O O O Si O O Si O Si O Si Si Si O O Si O O O O Hf Hf O Hf Hf O O Hf O O O Hf O O O O O O O Hf O Hf O O O O O Hf Hf O O O Hf Hf Hf O Hf O Hf O O O Hf O Hf O O O O O Hf O O O O O Hf O O Hf O Hf O O O Hf O O Hf Hf O O O Mo O Nd Nd Nd O Mo O Nd O O Nd O O Nd O O O O O O", "tags": "11001100000011010001100001110101101101101100000100001011100001010101011112222112122221212122212121222122211211112112121221211112221211111111221211111111111111111111111", "positions_angstrom": [[9.423, 6.081, 10.212], [3.519, 5.471, 10.943], [2.245, 6.961, 6.073], [9.739, 0.756, 5.286], [1.216, 1.682, 11.503], [7.627, 10.417, 9.888], [4.377, 3.445, 6.854], [8.325, 4.834, 6.635], [2.793, 5.748, 7.001], [3.972, 4.904, 6.222], [1.731, 2.239, 8.924], [9.006, 8.667, 5.614], [5.697, 9.629, 12.254], [5.296, 10.173, 10.767], [6.05, 4.673, 8.862], [8.073, 0.45, 11.384], [5.438, 9.182, 6.69], [8.047, 7.608, 6.411], [8.058, 1.578, 7.057], [3.481, 2.827, 10.947], [2.962, 0.294, 10.126], [2.16, 9.079, 7.823], [0.265, 2.458, 6.863], [9.608, 6.411, 8.645], [4.755, 3.789, 8.414], [7.028, 3.832, 9.806], [3.294, 8.036, 10.428], [0.595, 0.404, 12.318], [3.973, 8.956, 6.015], [0.191, 5.614, 12.565], [6.451, 1.424, 6.935], [7.61, 2.021, 11.584], [3.374, 4.358, 13.283], [10.213, 9.863, 7.493], [9.283, 5.878, 11.845], [8.19, 4.582, 12.024], [1.187, 9.284, 5.416], [5.518, 6.095, 9.551], [5.487, 6.552, 16.377], [9.506, 5.06, 7.747], [8.431, 7.033, 12.576], [3.952, 4.126, 11.816], [5.422, 9.258, 8.334], [1.712, 4.614, 7.473], [3.032, 2.526, 6.74], [6.487, 8.022, 6.284], [5.645, 2.652, 6.222], [3.925, 6.588, 9.826], [9.346, 2.083, 6.197], [3.34, 6.514, 8.314], [2.411, 8.58, 6.288], [6.914, 4.845, 7.481], [7.224, 10.127, 12.5], [8.411, 7.38, 8.02], [0.848, 9.317, 9.968], [9.629, 0.188, 11.629], [2.363, 1.796, 10.362], [0.404, 7.352, 8.417], [8.251, 6.157, 5.698], [1.647, 2.975, 7.495], [6.047, 0.08, 6.131], [2.341, 9.376, 10.656], [5.942, 1.275, 8.468], [7.131, 3.544, 11.38], [10.173, 9.781, 5.872], [6.06, 10.391, 9.355], [8.738, 3.546, 5.713], [5.482, 8.087, 12.524], [0.667, 8.96, 8.437], [4.681, 9.695, 16.157], [1.751, 9.691, 12.163], [5.646, 4.006, 11.997], [5.708, 4.99, 16.938], [2.056, 4.439, 23.182], [9.053, 4.433, 23.188], [0.304, 0.297, 22.89], [0.31, 7.022, 24.283], [7.323, 8.056, 20.52], [5.694, 9.448, 21.042], [7.307, 5.548, 22.903], [9.076, 10.399, 18.886], [7.307, 0.299, 22.897], [5.559, 5.879, 24.714], [0.289, 3.019, 22.699], [3.806, 1.769, 24.283], [2.854, 7.034, 19.463], [2.054, 0.629, 24.7], [3.013, 2.07, 18.735], [5.553, 3.067, 24.667], [9.238, 10.255, 16.921], [2.064, 8.322, 24.646], [3.823, 8.271, 22.694], [0.301, 1.771, 24.282], [0.465, 3.898, 15.309], [3.814, 7.024, 24.282], [10.148, 8.669, 18.794], [9.06, 8.32, 24.66], [2.348, 5.326, 17.086], [2.06, 5.882, 24.706], [2.048, 3.069, 24.649], [5.56, 9.684, 23.178], [0.122, 8.006, 20.595], [9.056, 0.624, 24.708], [3.809, 0.299, 22.888], [5.564, 8.321, 24.657], [7.119, 2.891, 20.628], [5.819, 0.312, 19.092], [5.559, 4.433, 23.19], [5.526, 6.952, 20.554], [3.765, 2.936, 20.563], [2.052, 4.206, 20.99], [5.763, 5.574, 19.044], [5.551, 0.624, 24.705], [3.115, 1.453, 15.377], [1.962, 9.252, 20.896], [7.304, 1.77, 24.29], [0.628, 7.317, 15.811], [9.055, 9.683, 23.18], [3.967, 9.779, 19.156], [9.062, 5.877, 24.711], [3.814, 3.02, 22.701], [0.405, 6.338, 19.517], [3.811, 5.546, 22.898], [2.16, 0.326, 19.296], [2.172, 1.623, 21.021], [5.547, 4.204, 21.066], [7.306, 4.174, 19.125], [9.047, 3.067, 24.665], [7.302, 3.017, 22.704], [2.058, 9.688, 23.174], [9.042, 9.416, 20.987], [0.306, 5.545, 22.897], [3.945, 8.288, 20.559], [0.32, 3.894, 19.008], [0.497, 2.749, 20.622], [9.078, 3.834, 21.005], [7.257, 9.34, 18.869], [0.154, 1.072, 19.476], [2.011, 5.207, 18.976], [8.967, 6.78, 20.983], [0.304, 8.27, 22.697], [7.312, 7.024, 24.289], [9.106, 5.317, 19.456], [7.313, 8.268, 22.699], [0.37, 0.662, 13.874], [4.736, 0.002, 13.303], [3.768, 10.362, 14.867], [8.996, 2.554, 16.621], [1.704, 5.758, 14.21], [0.48, 1.052, 15.996], [4.182, 3.145, 16.913], [7.732, 1.287, 19.617], [9.344, 4.146, 16.022], [1.735, 10.173, 17.488], [2.679, 7.895, 16.967], [3.999, 4.403, 19.079], [6.869, 7.094, 15.695], [9.11, 7.844, 16.61], [9.305, 5.43, 17.33], [5.553, 1.542, 17.634], [6.52, 6.308, 13.41], [7.584, 6.679, 18.935], [5.37, 1.693, 20.529], [2.453, 9.242, 14.798], [5.053, 7.186, 17.83], [4.244, 6.705, 15.341], [8.22, 4.654, 14.818]]}, "structure_after_r2SCAN": {"cell_angstrom": [10.5, 10.5, 30.0], "elements": "O O O O O O Si Si Si O O O Si O Si Si Si Si O O O O O Si O O O Si O O Si O O O Si O O O Si O O Si O O O O O Si Si O Si O O O O O Si O O Si O Si O Si Si Si O O Si O O O O Hf Hf O Hf Hf O O Hf O O O Hf O O O O O O O Hf O Hf O O O O O Hf Hf O O O Hf Hf Hf O Hf O Hf O O O Hf O Hf O O O O O Hf O O O O O Hf O O Hf O Hf O O O Hf O O Hf Hf O O O Mo O Nd Nd Nd O Mo O Nd O O Nd O O Nd O O O O O O", "tags": "11001100000011010001100001110101101101101100000100001011100001010101011112222112122221212122212121222122211211112112121221211112221211111111221211111111111111111111111", "positions_angstrom": [[9.359, 6.199, 10.234], [3.57, 5.384, 10.975], [2.245, 6.961, 6.073], [9.739, 0.756, 5.286], [1.326, 1.685, 11.489], [7.666, 10.369, 9.783], [4.377, 3.445, 6.854], [8.325, 4.834, 6.635], [2.793, 5.748, 7.001], [3.972, 4.904, 6.222], [1.731, 2.239, 8.924], [9.006, 8.667, 5.614], [5.859, 9.497, 12.147], [5.359, 10.196, 10.759], [6.05, 4.673, 8.862], [8.155, 0.393, 11.264], [5.438, 9.182, 6.69], [8.047, 7.608, 6.411], [8.058, 1.578, 7.057], [3.612, 2.72, 10.802], [2.998, 0.235, 10.016], [2.16, 9.079, 7.823], [0.265, 2.458, 6.863], [9.608, 6.411, 8.645], [4.755, 3.789, 8.414], [7.041, 3.757, 9.722], [3.321, 7.984, 10.426], [0.639, 0.386, 12.212], [3.973, 8.956, 6.015], [0.313, 5.288, 12.293], [6.451, 1.424, 6.935], [7.656, 1.946, 11.518], [3.47, 3.944, 13.236], [10.213, 9.863, 7.493], [9.378, 5.764, 11.837], [8.182, 4.567, 11.873], [1.187, 9.284, 5.416], [5.53, 6.072, 9.572], [5.308, 6.153, 15.961], [9.506, 5.06, 7.747], [8.682, 6.767, 12.948], [4.013, 3.968, 11.744], [5.422, 9.258, 8.334], [1.712, 4.614, 7.473], [3.032, 2.526, 6.74], [6.487, 8.022, 6.284], [5.645, 2.652, 6.222], [3.927, 6.534, 9.841], [9.346, 2.083, 6.197], [3.34, 6.514, 8.314], [2.411, 8.58, 6.288], [6.914, 4.845, 7.481], [7.385, 10.002, 12.39], [8.411, 7.38, 8.02], [0.874, 9.274, 9.968], [9.726, 0.205, 11.409], [2.426, 1.737, 10.298], [0.404, 7.352, 8.417], [8.251, 6.157, 5.698], [1.647, 2.975, 7.495], [6.047, 0.08, 6.131], [2.386, 9.337, 10.603], [5.942, 1.275, 8.468], [7.178, 3.452, 11.282], [10.173, 9.781, 5.872], [6.081, 10.386, 9.326], [8.738, 3.546, 5.713], [5.689, 7.931, 12.229], [0.667, 8.96, 8.437], [4.505, 9.331, 16.047], [1.836, 9.722, 12.097], [5.703, 3.932, 11.906], [5.479, 4.564, 16.412], [1.755, 3.792, 22.46], [8.752, 3.786, 22.466], [0.003, -0.35, 22.168], [0.009, 6.375, 23.561], [7.008, 7.474, 19.823], [5.384, 8.816, 20.327], [7.006, 4.901, 22.181], [8.761, 9.747, 18.181], [7.006, -0.348, 22.175], [5.258, 5.232, 23.992], [-0.012, 2.372, 21.977], [3.505, 1.122, 23.561], [2.525, 6.422, 18.703], [1.753, -0.018, 23.978], [2.677, 1.499, 18.038], [5.252, 2.42, 23.946], [9.084, 9.753, 16.241], [1.764, 7.675, 23.924], [3.522, 7.624, 21.973], [-0.0, 1.124, 23.56], [-0.12, 3.436, 14.704], [3.513, 6.378, 23.56], [9.742, 7.95, 18.05], [8.759, 7.673, 23.938], [2.11, 4.264, 16.336], [1.759, 5.236, 23.984], [1.747, 2.422, 23.927], [5.259, 9.037, 22.456], [-0.174, 7.373, 19.861], [8.755, -0.023, 23.986], [3.508, -0.348, 22.166], [5.263, 7.674, 23.936], [6.828, 2.219, 19.893], [5.49, -0.278, 18.244], [5.258, 3.786, 22.469], [5.214, 6.302, 20.022], [3.47, 2.3, 19.836], [1.738, 3.594, 20.232], [5.472, 4.933, 18.52], [5.25, -0.023, 23.984], [2.853, 1.013, 15.01], [1.652, 8.613, 20.208], [7.002, 1.124, 23.568], [0.739, 6.766, 15.428], [8.754, 9.036, 22.459], [3.631, 9.167, 18.506], [8.762, 5.23, 23.99], [3.513, 2.373, 21.98], [0.134, 5.656, 18.894], [3.51, 4.899, 22.176], [1.881, -0.267, 18.703], [1.853, 1.024, 20.357], [5.254, 3.556, 20.354], [7.028, 3.547, 18.454], [8.746, 2.42, 23.944], [7.001, 2.37, 21.983], [1.757, 9.041, 22.453], [8.752, 8.801, 20.272], [0.005, 4.898, 22.175], [3.672, 7.626, 19.849], [0.02, 3.253, 18.226], [0.172, 2.161, 19.882], [8.799, 3.217, 20.29], [6.944, 8.742, 18.142], [-0.159, 0.469, 18.759], [1.708, 4.551, 18.237], [8.689, 6.183, 20.308], [0.003, 7.623, 21.975], [7.011, 6.377, 23.568], [8.782, 4.764, 18.768], [7.012, 7.622, 21.978], [0.281, 0.523, 13.742], [4.92, -0.25, 13.289], [3.699, 9.976, 14.631], [8.612, 2.057, 16.244], [1.623, 5.1, 14.097], [0.256, 0.877, 15.845], [3.985, 2.765, 16.198], [7.425, 0.638, 18.898], [8.799, 3.611, 15.492], [1.441, 9.627, 16.892], [2.629, 7.592, 16.489], [3.697, 3.816, 18.41], [6.708, 6.698, 15.315], [9.14, 7.453, 15.688], [8.948, 5.038, 16.64], [5.333, 1.145, 16.992], [6.497, 6.057, 13.106], [7.216, 6.04, 18.382], [5.051, 1.048, 19.771], [2.555, 8.744, 14.334], [4.801, 6.722, 17.41], [4.084, 6.352, 14.915], [7.52, 3.947, 14.371]]}, "notes_on_the_results": {"known_limit": "Where our DFT code holds a lanthanide's 4f shell in the core, it uses pslibrary's PAW files with an added f projector. That projector was set by agreement with VASP, so a repeat in VASP isn't wholly independent. "}, "run_times": ["melt and quench of 2 cells with the learned potential PET-MAD, 64 runs (167 atoms): 3,159 to 6,174 s each on 4 vCPUs (AMD EPYC).", "r²SCAN relaxation in our DFT code, 128 runs (167 atoms): 173 to 892 s each on 16 vCPUs (AMD EPYC, Intel Xeon).", "HSE06 single point in our DFT code, 4 runs (167 atoms): 528 to 905 s each on 16 vCPUs (AMD EPYC)."]}